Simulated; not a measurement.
{"formula": "LiGdF4", "space_group": "I4_1/a", "property": "the electronic and static permittivities, Born charges and optical vibrations at Γ", "method": {"name": "the dielectric response, starting from the crystal as relaxed in r²SCAN0", "program": "our DFT code", "run_in": "r²SCAN, with HSE06's ε∞", "as_run": ["A magnet's response isn't set up here in r²SCAN0, so the crystal was relaxed again in r²SCAN. Its cell is then 1.1% larger, and its gap on the k-mesh is 6.59 eV."], "in_general": "Perturbation theory gives the electronic permittivity and, except in most magnets, the Born charges. Where it can't take the ground state's functional, another stands in. Harmonic vibrations give the ions' part. Against measurements, r²SCAN's electronic permittivity was typically 5% off (HSE06's 2%), at worst 31% high or 66% low, and the top frequency 3%. Across 120 crystals, r²SCAN's static permittivity was typically 4% off below 20, and 21% above. Our DFT code gives the electrons' response and force constants. A repeat uses VASP. Our own scripts take slopes where runs give only forces or Berry phases, impose symmetry and sum rules, find the modes, and apply Gonze and Lee's formulas.", "caveats": ["Our DFT code calculated the vibrations at Γ and the Born charges in r²SCAN, from the forces and the Berry phases with atoms moved, for the relaxed crystal, in its magnetic order. Perturbation theory here doesn't take that functional with spin, so the electronic permittivity is HSE06's, on the same structure. In our tests HSE06's electronic permittivity was 5% below the measured one in MnO, and 7 to 25% below PBEsol+U's in four oxides."]}, "notes": ["A magnet's response isn't set up here in r²SCAN0, so the crystal was relaxed again in r²SCAN. Its cell is then 1.1% larger, and its gap on the k-mesh is 6.59 eV.", "Our DFT code calculated the vibrations at Γ and the Born charges in r²SCAN, from the forces and the Berry phases with atoms moved, for the relaxed crystal, in its magnetic order. Perturbation theory here doesn't take that functional with spin, so the electronic permittivity is HSE06's, on the same structure. In our tests HSE06's electronic permittivity was 5% below the measured one in MnO, and 7 to 25% below PBEsol+U's in four oxides."], "structure": {"origin_choice": 2, "cell": {"a": 5.182, "c": 10.942}, "sites": [["Li", "4a", 0, 0.25, 0.125], ["Gd", "4b", 0, 0.25, 0.625], ["F", "16f", 0.159, 0.0283, 0.7946]], "relaxed_in": "r²SCAN0", "starting_structure": "a calculated one, made by putting other elements into a structure from the Materials Project or the Crystallography Open Database and relaxing it with the learned potential PET-OMat"}, "values": {"electronic_permittivity": "2.23 (in HSE06, on the structure from r²SCAN)", "static_permittivity": 8.0, "refractive_index": "1.493 (in HSE06, on the structure from r²SCAN)", "birefringence": "0.034 (in HSE06, on the structure from r²SCAN)", "lowest_optical_vibration_at_Γ_in_cm⁻¹": "119 (in r²SCAN)", "highest_vibration_at_Γ_without_the_longitudinal_shift_in_cm⁻¹": "463 (in r²SCAN)", "highest_vibration_at_Γ_with_the_longitudinal_shift_in_cm⁻¹": 574}, "notes_on_the_results": {"notes": ["Electronic permittivity ε∞, with the ions held: 2.20 in the plane of a and b and 2.30 along c, with a mean of 2.23. Well below the gap and above the vibrations, the mean gives a refractive index of 1.493, and the birefringence is 0.034, with the higher index for a field along c.", "Born charges in e, as means over directions: Li +1.11, Gd +3.67, F −1.19 (principal values −1.66, −1.19 and −0.74).", "Static permittivity, with the ions free and the cell held: 7.96 in the plane of a and b and 7.99 along c, with a mean of 7.97. Of the 5.74 that the ions add to the mean, 1.93 comes from the vibration at 128 cm⁻¹ (kinetic energy 90% F), 1.00 from that at 194 cm⁻¹ (85% F and 12% Gd) and 0.94 from that at 273 cm⁻¹ (75% F and 19% Gd). The polar vibrations' mean frequency, weighted by what each adds and taken over inverse squares, is 182 cm⁻¹.", "Optical vibrations at Γ, without the longitudinal shift, run from 119 to 463 cm⁻¹, and number 33. The lowest one's kinetic energy is 69% Gd and 30% F, and the highest one's 72% Li and 28% F. With the field that a long polar wave brings, the highest frequency in any direction is 574 cm⁻¹, and that vibration's kinetic energy is 60% Li and 35% F.", "For comparison, the crystal was relaxed again and calculated wholly in PBEsol. Its volume there is 0.5% smaller. That gives a mean electronic permittivity of 2.47 and a static one of 8.70, with the lowest vibration at 119 cm⁻¹."]}, "run_times": {"this_calculation": ["Our DFT code, r²SCAN single point, 2 runs (12 atoms, spin-polarised): 6 s (75 k-points) and 13 s (245 k-points) on 4 vCPUs (AMD EPYC).", "Our DFT code, r²SCAN relaxation (12 atoms, 75 k-points, spin-polarised, 5 steps): 10 s on 16 vCPUs (AMD EPYC).", "Our DFT code, r²SCAN single point with band energies, 2 runs (12 atoms, 245 k-points, spin-polarised): 8 s (bands at 82 k-points) and 10 s (bands at 36 k-points) on 16 vCPUs (AMD EPYC).", "Our DFT code, r²SCAN finite-difference Γ-point phonons with their ground state (12 atoms, 75 k-points, spin-polarised): 6.4 min on 16 vCPUs (AMD EPYC).", "Our DFT code, r²SCAN single point with Berry-phase polarisation, 3 runs (12 atoms, 5×5×5 k-mesh, spin-polarised): 29 to 45 s each on 4 vCPUs (AMD EPYC), summing to 2.0 min.", "Our DFT code, r²SCAN single point with Berry-phase polarisation, 8 runs (12 atoms, 5×5×5 k-mesh, spin-polarised): 25 to 48 s each on 16 vCPUs, summing to 4.7 min.", "Our DFT code, HSE06 single point (12 atoms, 16 k-points, spin-polarised): 10 s on 16 vCPUs (AMD EPYC).", "Our DFT code, HSE06 DFPT permittivity and Born charges with their ground state (12 atoms, 16 k-points, spin-polarised): 1.8 min on 16 vCPUs (AMD EPYC).", "Our DFT code, PBEsol single point, 2 runs (12 atoms, spin-polarised): 6 s (75 k-points) and 10 s (245 k-points) on 4 vCPUs (AMD EPYC).", "Our DFT code, PBEsol relaxation (12 atoms, 75 k-points, spin-polarised, 5 steps): 7 s on 4 vCPUs (AMD EPYC).", "Our DFT code, PBEsol single point with band energies (12 atoms, 245 k-points, bands at 82 k-points, spin-polarised): 10 s on 16 vCPUs (AMD EPYC).", "Our DFT code, PBEsol single point with band energies (12 atoms, 245 k-points, bands at 26 k-points, spin-polarised): 10 s on 4 vCPUs (AMD EPYC).", "Our DFT code, PBEsol DFPT Γ-point phonons, permittivity and Born charges with their ground state (12 atoms, 75 k-points, spin-polarised): 2.1 min on 16 vCPUs (AMD EPYC).", "Together these used 4.4 vCPU-hours."]}}